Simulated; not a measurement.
{"formula": "Cu2O", "space_group": "Fd-3m", "property": "Seebeck coefficient against doping and temperature", "of": {"carriers": "electrons"}, "method": {"name": "Boltzmann equation at a constant relaxation time, on HSE06's bands with spin–orbit coupling, as our own script fitted them to its levels and r²SCAN's", "program": "The DFT code and BoltzTraP2 26.3.1"}, "notes": ["BoltzTraP2 interpolated the bands from 30 k-points that symmetry leaves distinct, and misses further points near the edges by about 1 meV.", "Each mass is that of one parabolic band with as many electrons and the same conductivity or Seebeck coefficient.", "While one sign of carrier conducts, the coefficient depends on how the relaxation time changes with energy, and not on its length. The second set of values has scattering in proportion to the density of states, which in doped crystals missed measurements by more, nearly always falling short, and sometimes had the wrong sign.", "The highest power factor is sought among the dopings of 10¹⁷ to 10²¹ per cm³ that give the coefficient the carriers' own sign, and leave the Fermi level within 0.5 eV of the gap.", "Doping only moves the Fermi level in the static crystal's bands, which is crude at 10²¹ per cm³. Phonon drag and polarons are left out, and whether the crystal can be so doped or so heated isn't calculated.", "The remaining notes are on the crystal's structure and ground state.", "r²SCAN binds monovalent Cu in oxides too weakly against divalent Cu and the metal, by about 0.1 eV for each Cu atom in our test against measurement. So it makes Cu₂O unstable against CuO and Cu, though the real one is stable.", "r²SCAN puts Cu's and Ag's filled d levels too high, so such a compound's gap is typically 0.8 to 1.5 eV too narrow, and can close."], "caution": "Some of these results are doubtful; see the notes after them.", "structure": {"origin_choice": 2, "cell": {"a": 8.374}, "sites": [["Cu", "16c", 0, 0, 0], ["O", "8a", 0.125, 0.125, 0.125]], "relaxed_in": "r²SCAN", "starting_structure": "a calculated one from the Open Quantum Materials Database"}, "values": {"net_doping_per_cm3": [1e+18, 1e+19, 1e+20, 1e+21], "seebeck_coefficient_microvolt_per_K": {"300 K": [-493, -297, -123, -30], "600 K": [-584, -386, -197, -59], "900 K": [-636, -438, -245, -86]}, "seebeck_coefficient_with_scattering_by_density_of_states_microvolt_per_K": {"300 K": [-444, -251, -90, -17], "600 K": [-536, -340, -157, -35], "900 K": [-589, -392, -202, -54]}, "conductivity_over_relaxation_time_1e18_per_ohm_m_s": {"300 K": [0.028, 0.28, 2.8, 26], "600 K": [0.028, 0.28, 2.7, 26], "900 K": [0.027, 0.27, 2.7, 26]}, "fermi_level_above_the_conduction_band_bottom_eV": {"300 K": [-0.08, -0.02, 0.07, 0.35], "600 K": [-0.22, -0.1, 0.04, 0.35], "900 K": [-0.38, -0.2, 0.0, 0.34]}, "conductivity_mass_in_electron_masses": {"300 K": [1.0, 1.0, 1.0, 1.1], "600 K": [1.0, 1.0, 1.0, 1.1], "900 K": [1.0, 1.0, 1.0, 1.1]}, "seebeck_mass_in_electron_masses": {"300 K": [1.0, 1.0, 1.0, 0.99], "600 K": [1.0, 1.0, 1.0, 0.99], "900 K": [1.0, 1.0, 1.0, 1.0]}, "highest_power_factor_over_relaxation_time_1e10_W_per_m_K2_s": {"300 K": 4.2, "600 K": 12, "900 K": 21}, "doping_at_that_power_factor_per_cm3": {"300 K": 1e+20, "600 K": 3e+20, "900 K": 4e+20}, "seebeck_coefficient_at_that_power_factor_microvolt_per_K": {"300 K": -125, "600 K": -129, "900 K": -138}, "gap_of_these_bands_eV": 2.55}, "ground_state": {"method": "r²SCAN", "program": "dft", "energy_above_hull_meV_per_atom": 241, "magnetic_order": "none"}, "notes_on_the_results": {"notes": ["The bands are r²SCAN's, corrected by a fit to HSE06's own levels at 31 k-points. Near the edges the fit misses a point that is left out of it by about 4 meV, on average.", "The bands have a gap of 2.55 eV, against a gap of 1.20 eV in r²SCAN with spin–orbit coupling.", "Within 0.3 eV of their bottom, the conduction bands have minima at Γ (one valley).", "The remaining notes are on the crystal's structure and ground state.", "Another structure of this formula, a measured one (COD 9007497) in space group Pn-3m, lies 215 meV per atom below the crystal."], "on_the_method": {"known_error": "In our only tests with gaps over 1 eV in r²SCAN, on three oxides and TiCoSb, whose gaps reach 2.2 eV, it fell short of all 14 measured coefficients, typically by a third."}}, "run_times": {"this_property": ["r²SCAN+SOC single point with band energies, 3 runs (6 atoms, 4×4×4 k-mesh): from 11 s (bands at 4 k-points) to 18 s (bands at 34 k-points) on 4 vCPUs (AMD EPYC), summing to 45 s.", "Gaussian-process model of a hybrid's correction to the bands, 3 runs: 1 s each on 4 vCPUs (AMD EPYC), summing to 3 s.", "HSE06+SOC single point with band energies, 2 runs (6 atoms, 3×3×3 k-mesh, light settings): 37 s (bands at 2 k-points) and 85 s (bands at 25 k-points) on 16 vCPUs (AMD EPYC).", "BoltzTraP2, band interpolation and Boltzmann transport (6 atoms, 4 bands, 30 irreducible k-points): 4 s on 4 vCPUs (AMD EPYC).", "BoltzTraP2, band interpolation and search for valleys (6 atoms, 4 bands, 30 irreducible k-points): 3 s on 4 vCPUs (AMD EPYC).", "Together these used 36 vCPU-minutes."]}}